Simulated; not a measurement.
{"formula": "C10H9N3O2S", "space_group": "P-1", "property": "relaxed structure and formation energy", "method": {"name": "r²SCAN+rVV10", "program": "dft", "known_error": "On molecular and organic crystals with hydrogen in our tests, none with a Hubbard U, it put 14 formation energies 0.1 eV per atom below their measured enthalpies, and made volumes 5% too small, on average. Its competing phases and elements may have used any of our builds. Put on one zero, their energies agreed within 0.13 meV per atom in nine of ten, but about one magnetic run in fifty ended in another state."}, "notes": ["The hull is built from a list of measured and predicted phases of these elements, in the same method. Most of those were relaxed by a learned potential and then loosely by DFT, which in a few left the potential's cell as it was.", "The formation energy leaves out zero-point energy, which matters with so much hydrogen, and in our tests those of compounds rich in N–H bonds lay 0.06 to 0.19 eV per atom below their measured enthalpies.", "The cohesive energy is relative to free atoms, and not to free molecules.", "An organic compound can lie far above the hull and still keep, since its bonds change only over high barriers.", "The groups are judged by their atoms' distances, and leave out bonds to metals.", "A label such as C1 counts that element's sites, in the structure's order.", "The formation energy is relative to graphite, H₂ molecules, O₂ molecules, N₂ molecules and orthorhombic S₈.", "Our list of phases has no other structure of this formula, so none was compared.", "In a crystal of molecules, the gap in r²SCAN+rVV10 was typically 35 to 45% narrower than by G₀W₀ in our tests."], "values": {"formation_energy_eV_per_atom": -0.12, "energy_above_hull_meV_per_atom": 267, "cohesive_energy_eV_per_atom": 4.97, "band_gap_eV": 3.04, "gap_is_direct": false, "least_direct_gap_eV": 3.13, "density_g_per_cm3": 1.59, "volume_Å3_per_atom": 9.82, "magnetic_order": "none", "covalent_groups_of_non_metals_per_formula_unit": {"C10H9N3O2S": 1}, "dimensions_of_bonding": 0, "is_polar": false, "nearest_neighbours_Å": {"H–N": 1.06, "C–H": 1.08, "C–N": 1.33, "C–C": 1.39, "O–S": 1.44}, "neighbours": {"C1, C3, C4, C5 and C7": "1 H at 1.08 Å and 2 C at 1.39 Å (C–C–C 119 to 121°)", "C2": "2 C at 1.39 Å (122° apart) and 1 S at 1.76 Å", "C6, C8 and C10": "1 H at 1.08 Å, 1 N at 1.33 Å and 1 C at 1.39 to 1.40 Å (N–C–C 120 to 122°)", "C9": "2 N at 1.34 and 1.38 Å and 1 C at 1.40 Å", "H1, H3, H4, H5, H6, H7, H8 and H9": "1 C at 1.08 Å", "H2": "1 N at 1.06 Å, facing 1 N at 1.70 Å (N–H···N 175°)", "O1 and O2": "1 S at 1.44 Å", "N1": "1 H at 1.06 Å, 1 C at 1.38 Å and 1 S at 1.64 Å (C–N–S 125°)", "N2 and N3": "2 C at 1.33 to 1.34 Å (117 to 119° apart)", "S": "2 O at 1.44 Å (119° apart), 1 N at 1.64 Å and 1 C at 1.76 Å"}, "lowest_mixture_of_other_formulas": [{"formula": "NH4CH2O2N", "space_group": "Ibam", "share_of_atoms": 0.44, "formation_energy_eV_per_atom": -0.731, "structure_is_from": "the Materials Project"}, {"formula": "C", "share_of_atoms": 0.353}, {"formula": "(NH4)2S5", "space_group": "P2_1/c", "share_of_atoms": 0.1, "formation_energy_eV_per_atom": -0.3, "structure_is_from": "the Materials Project"}, {"formula": "(NH4)2S", "space_group": "Fm-3m", "share_of_atoms": 0.073, "formation_energy_eV_per_atom": -0.377, "structure_is_from": "OQMD"}, {"formula": "C3H6N6", "space_group": "P2_1/c", "share_of_atoms": 0.033, "formation_energy_eV_per_atom": -0.23}], "energy_above_that_mixture_meV_per_atom": 267}, "structure": {"cell": {"a": 5.994, "b": 7.522, "c": 12.53, "alpha": 92.73, "beta": 107.65, "gamma": 111.99}, "sites": [["C", "2i", 0.0642, 0.3209, 0.4162], ["C", "2i", 0.0352, 0.0511, 0.6783], ["C", "2i", 0.1817, 0.1049, 0.3202], ["C", "2i", 0.2313, 0.2919, 0.3678], ["C", "2i", 0.1523, 0.8354, 0.5831], ["C", "2i", 0.1854, 0.7693, 0.9317], ["C", "2i", 0.2044, 0.0238, 0.6308], ["C", "2i", 0.3958, 0.7013, 0.0992], ["C", "2i", 0.4005, 0.2775, 0.9394], ["C", "2i", 0.3841, 0.7826, 0.8931], ["H", "2i", 0.1041, 0.4675, 0.4526], ["H", "2i", 0.0394, 0.2828, 0.9121], ["H", "2i", 0.0178, 0.7894, 0.8808], ["H", "2i", 0.3091, 0.079, 0.2819], ["H", "2i", 0.3975, 0.4145, 0.3659], ["H", "2i", 0.2804, 0.8119, 0.5443], ["H", "2i", 0.3936, 0.6611, 0.1807], ["H", "2i", 0.3703, 0.1472, 0.6293], ["H", "2i", 0.3743, 0.8098, 0.8079], ["O", "2i", 0.157, 0.6998, 0.2911], ["O", "2i", 0.2872, 0.4257, 0.7055], ["N", "2i", 0.1819, 0.2981, 0.8749], ["N", "2i", 0.1946, 0.7286, 0.035], ["N", "2i", 0.4075, 0.2376, 0.0428], ["S", "2i", 0.087, 0.2871, 0.7366]], "relaxed_in": "r²SCAN+rVV10", "before_relaxation": {"source": "a measured one from the Crystallography Open Database", "space_group": "P-1", "cell": {"a": 6.05, "b": 7.855, "c": 12.195, "alpha": 92.78, "beta": 103.54, "gamma": 111.46}, "sites": [["C", "2i", 0.0044, 0.2819, 0.403], ["C", "2i", 0.077, 0.075, 0.6794], ["C", "2i", 0.1301, 0.0715, 0.3108], ["C", "2i", 0.1694, 0.2497, 0.3524], ["C", "2i", 0.2011, 0.8638, 0.5874], ["C", "2i", 0.218, 0.772, 0.936], ["C", "2i", 0.2438, 0.0439, 0.6285], ["C", "2i", 0.3922, 0.6945, 0.1027], ["C", "2i", 0.4004, 0.2844, 0.9357], ["C", "2i", 0.4207, 0.7857, 0.8973], ["H", "2i", 0.028, 0.409, 0.43], ["H", "2i", 0.071, 0.29, 0.902], ["H", "2i", 0.084, 0.791, 0.888], ["H", "2i", 0.241, 0.044, 0.272], ["H", "2i", 0.306, 0.346, 0.341], ["H", "2i", 0.314, 0.837, 0.551], ["H", "2i", 0.372, 0.653, 0.171], ["H", "2i", 0.377, 0.141, 0.62], ["H", "2i", 0.424, 0.815, 0.822], ["O", "2i", 0.1127, 0.6819, 0.2952], ["O", "2i", 0.3219, 0.4274, 0.6977], ["N", "2i", 0.197, 0.313, 0.8711], ["N", "2i", 0.2045, 0.7263, 0.0387], ["N", "2i", 0.3849, 0.2394, 0.0385], ["S", "2i", 0.1213, 0.3006, 0.7325]]}}, "measured": ["Measured at 150 K: a = 6.050 Å, b = 7.855 Å, c = 12.195 Å, α = 92.78°, β = 103.54° and γ = 111.46° (Crystal Structure Report Archive 165, 1999; COD 1519215). The relaxed volume is 5.3% smaller. In the measured cell, the relaxed fractional coordinates put the farthest atom 0.61 Å from its measured place."], "notes_on_the_results": {"notes": ["DFT reaches this structure both by itself and after a learned potential has taken the relaxation's first steps. No distortion of lower symmetry was looked for, except any that an order of spins or orbitals brings, so the crystal may be unstable against one.", "Its volume ends 5% smaller than in the measured structure from which it began. The calculation leaves out thermal and zero-point expansion.", "The strongest bonds, judged by their lengths, form separate C₁₀H₉O₂N₃S groups, and the shortest contact between those is H–N at 1.70 Å. Between atoms other than H it is N–N at 2.76 Å.", "No moments survive from a start with parallel spins.", "The band gap is indirect, from the zone-boundary point k = (0.5, −0.5, 0) to the zone-boundary point k = (0, 0.5, 0). The least direct gap lies at a point near k = (−0.38, 0.5, 0.39). Here k is in the reciprocal axes of the conventional cell."]}, "run_times": {"relaxation_and_ground_state": ["The learned potential PET-MAD, first guess at the structure, which DFT may not use (50 atoms): 26 s on 4 vCPUs (Intel Xeon).", "r²SCAN+rVV10 single point, 2 runs (50 atoms, 18 k-points, spin-polarised): 8 to 12 s each on 16 vCPUs (AMD EPYC).", "r²SCAN+rVV10 relaxation, 5 runs (50 atoms): from 6 s (24 k-points, 2 steps) to 34 s (18 k-points, 16 steps) on 16 vCPUs (AMD EPYC), summing to 96 s.", "r²SCAN+rVV10 single point with band energies, 3 runs (50 atoms, 24 k-points): from 8 s (bands at 15 k-points) to 19 s (bands at 114 k-points) on 16 vCPUs (AMD EPYC), summing to 38 s.", "Together these used 43 vCPU-minutes."]}}